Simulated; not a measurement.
{"series": "Wet etching by H₂SO₄, with 3 further water molecules: M(OH)₂(H₂O)–AsH₂", "what_changes": "the element M", "about": "These values are gathered from the members' own records, and the series may have further members that aren't given here. A pair of members is compared in the methods that have both. The methods disagree on it if two put it in opposite orders, each by more than any stated margin, and it's otherwise too close to tell if one is within that margin. Signs are counted likewise. A percentage is null where the mean size is within the margin. Agreement between methods doesn't show that they're right.", "quantities": [{"quantity": "the free-energy barrier at 25 °C, in kJ/mol, as the largest rise from the separate reactants, their complex or an intermediate", "methods_and_checks": ["Each cluster is a free molecule, whose name gives the bond that breaks after a dash, or as atoms 1 and 2 of its SMILES, and one step's rate isn't a film's etch rate. The functionals' values are def2-TZVPD single points by PySCF 2.15.1, in SMD water unless another continuum is named, on B3LYP-D4's structures, which a learned potential proposed, and with B3LYP-D4's vibrations. Any CCSD(T) is Psi4 1.11's DLPNO, with MP2's correction to the basis limit and ωB97M-V's solvation. The separate reactants are the cluster alone, and the etchant with its waters, each at 1 mol/L but for water, which is pure. Every method's barrier is along the path whose top is the lowest found by ωB97M-V, though it may start from a minimum beside that path, and every method's highest free energy is on that same path, which needn't be the lowest by the other methods. These calculations missed their check against measurements. ωB97M-V's barriers are 13 kJ/mol (17%) off on average for molecules in water, and order 49 of 53 clearly different pairs rightly, but its differences are about as far off as the measured ones are large. Against films' etch rates it's 27 kJ/mol (30%) off for Si, Ge and their compounds, and 44 (54%) too low for metals' oxides. It orders only 24 of 35 clear pairs of films rightly, and wrongly makes nitride faster than silica in dilute HF, and Ge slower than Si in H₂O₂.", "A metal starts with at most four neighbours here, fewer than it has in many solids, and so may react far more easily than its film. Its levels include its uptake of water, which is taken to be fast, so they aren't like for like with a nonmetal's. It can take up only the case's own few waters, which it shares with any second metal, so it may still have too few.", "The etchant's parts start together, and the cost of bringing them together from a dilute bath is left out."], "members": [{"member": "Ga(OH)₂(H₂O)–AsH₂", "note": "Binding first. Its zero leaves out the coming together of HSO₄⁻ and H₃O⁺ from a dilute bath, whose free energy is +21 kJ/mol by ωB97M-V at 1 mol/L, from three waters round each. Its record lists a doubt.", "ωB97M-V": 71.2, "r²SCAN-D4": 58.5, "LC-ωPBE-D3(BJ)": 55.4, "ωB97M-V in C-PCM": 86.5}, {"member": "In(OH)₂(H₂O)–AsH₂", "note": "Binding first. Its zero leaves out the coming together of HSO₄⁻ and H₃O⁺ from a dilute bath, whose free energy is +21 kJ/mol by ωB97M-V at 1 mol/L, from three waters round each. Its record lists a doubt.", "ωB97M-V": 94.6, "PBE0-D3(BJ)": 88.4, "r²SCAN-D4": 82.4, "LC-ωPBE-D3(BJ)": 75.9, "ωB97M-V in C-PCM": 108.1}]}, {"quantity": "the path's highest free energy above the separate reactants at 25 °C, in kJ/mol", "methods_and_checks": ["Each cluster is a free molecule, whose name gives the bond that breaks after a dash, or as atoms 1 and 2 of its SMILES, and one step's rate isn't a film's etch rate. The functionals' values are def2-TZVPD single points by PySCF 2.15.1, in SMD water unless another continuum is named, on B3LYP-D4's structures, which a learned potential proposed, and with B3LYP-D4's vibrations. Any CCSD(T) is Psi4 1.11's DLPNO, with MP2's correction to the basis limit and ωB97M-V's solvation. The separate reactants are the cluster alone, and the etchant with its waters, each at 1 mol/L but for water, which is pure. Every method's barrier is along the path whose top is the lowest found by ωB97M-V, though it may start from a minimum beside that path, and every method's highest free energy is on that same path, which needn't be the lowest by the other methods. These calculations missed their check against measurements. ωB97M-V's barriers are 13 kJ/mol (17%) off on average for molecules in water, and order 49 of 53 clearly different pairs rightly, but its differences are about as far off as the measured ones are large. Against films' etch rates it's 27 kJ/mol (30%) off for Si, Ge and their compounds, and 44 (54%) too low for metals' oxides. It orders only 24 of 35 clear pairs of films rightly, and wrongly makes nitride faster than silica in dilute HF, and Ge slower than Si in H₂O₂.", "A metal starts with at most four neighbours here, fewer than it has in many solids, and so may react far more easily than its film. Its levels include its uptake of water, which is taken to be fast, so they aren't like for like with a nonmetal's. It can take up only the case's own few waters, which it shares with any second metal, so it may still have too few.", "The etchant's parts start together, and the cost of bringing them together from a dilute bath is left out."], "members": [{"member": "Ga(OH)₂(H₂O)–AsH₂", "ωB97M-V": 21.4, "r²SCAN-D4": 7.8, "LC-ωPBE-D3(BJ)": 7.5}, {"member": "In(OH)₂(H₂O)–AsH₂", "ωB97M-V": -4.6, "PBE0-D3(BJ)": -6.8, "r²SCAN-D4": -15.0, "LC-ωPBE-D3(BJ)": -18.8, "ωB97M-V in C-PCM": -6.6}]}, {"quantity": "the free energy of the whole reaction with the neutral reagent, between separate molecules with no explicit water at 25 °C, in kJ/mol", "methods_and_checks": ["Each cluster is a free molecule, whose name gives the bond that breaks after a dash, or as atoms 1 and 2 of its SMILES, and one step's rate isn't a film's etch rate. The functionals' values are def2-TZVPD single points by PySCF 2.15.1, in SMD water unless another continuum is named, on B3LYP-D4's structures, which a learned potential proposed, and with B3LYP-D4's vibrations. Any CCSD(T) is Psi4 1.11's DLPNO, with MP2's correction to the basis limit and ωB97M-V's solvation. The separate reactants are the cluster alone, and the etchant with its waters, each at 1 mol/L but for water, which is pure.", "Against eight measured equilibria, ωB97M-V's net reactions are 28 kJ/mol (109%) too favourable for the four in which HF replaces a borate's OH, and 6 (47%) off on average for the rest."], "members": [{"member": "Ga(OH)₂(H₂O)–AsH₂", "note": "The form of O=S(=O)(O)[O][Ga]([OH])([OH])<-[OH2] that is used has O(S) and OH₂(Ga) in place of the named form's OH(Ga) and OH(S), since none was found that is clearly lower by ωB97M-V.", "ωB97M-V": -58.2, "PBE0-D3(BJ)": -51.8, "r²SCAN-D4": -57.8, "LC-ωPBE-D3(BJ)": -60.8, "CCSD(T)": -53.2, "ωB97M-V in C-PCM": -43.3}, {"member": "In(OH)₂(H₂O)–AsH₂", "note": "The form of O=S(=O)(O)[O][In]([OH])([OH])<-[OH2] that is used has O(S) and OH₂(In) in place of the named form's OH(In) and OH(S), since none was found that is clearly lower by ωB97M-V.", "ωB97M-V": -45.5, "PBE0-D3(BJ)": -38.0, "r²SCAN-D4": -42.7, "LC-ωPBE-D3(BJ)": -53.2, "CCSD(T)": -43.4, "ωB97M-V in C-PCM": -21.4}], "agreement": {"margin": 4.0, "all methods": {"on_each_member's_sign": {"agree": 2, "disagree": 0}, "on_each_pair's_order": {"agree": 1, "disagree": 0}}, "PBE0-D3(BJ) against ωB97M-V": {"on_each_member's_sign": {"agree": 2, "disagree": 0}, "on_each_pair's_order": {"agree": 1, "disagree": 0}, "mean_difference": 6.95, "mean_absolute_difference_as_percent_of_the_mean_size": 13.4, "mean_absolute_difference_in_changes_between_members_as_percent_of_their_mean_size": 8.7}, "r²SCAN-D4 against ωB97M-V": {"on_each_member's_sign": {"agree": 2, "disagree": 0}, "on_each_pair's_order": {"agree": 1, "disagree": 0}, "mean_difference": 1.6, "mean_absolute_difference_as_percent_of_the_mean_size": 3.1, "mean_absolute_difference_in_changes_between_members_as_percent_of_their_mean_size": 18.9}, "LC-ωPBE-D3(BJ) against ωB97M-V": {"on_each_member's_sign": {"agree": 2, "disagree": 0}, "on_each_pair's_order": {"agree": 1, "disagree": 0}, "mean_difference": -5.15, "mean_absolute_difference_as_percent_of_the_mean_size": 9.9, "mean_absolute_difference_in_changes_between_members_as_percent_of_their_mean_size": 40.2}, "CCSD(T) against ωB97M-V": {"on_each_member's_sign": {"agree": 2, "disagree": 0}, "on_each_pair's_order": {"agree": 1, "disagree": 0}, "mean_difference": 3.55, "mean_absolute_difference_as_percent_of_the_mean_size": 6.8, "mean_absolute_difference_in_changes_between_members_as_percent_of_their_mean_size": 22.8}, "ωB97M-V in C-PCM against ωB97M-V": {"on_each_member's_sign": {"agree": 2, "disagree": 0}, "on_each_pair's_order": {"agree": 1, "disagree": 0}, "mean_difference": 19.5, "mean_absolute_difference_as_percent_of_the_mean_size": 37.6, "mean_absolute_difference_in_changes_between_members_as_percent_of_their_mean_size": 72.4}}}]}